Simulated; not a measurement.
{"title": "Ligand's substitution by a radical, on α-cristobalite SiO₂(101) with 4.9 single silanols per nm²: first AlMe₂Cl monomer binds at O–H and loses Me as CH₄; and in this step the radical OH replaces the grafted group's Cl, which leaves as a radical", "sort": "ligand's substitution by a radical", "process": "Steps of this sort occur in a plasma's half-cycle of atomic layer deposition. These molecules and this surface are one of many combinations that were calculated for comparison, and need not be a working process.", "equation": "O–AlMeCl* + OH → O–AlMe(OH)* + Cl", "notation": "A star marks what is bound to the surface. The atoms before a grafted atom count the surface's hydrogens that its ligands have taken, and it may be bonded to more. Me is methyl.", "surface": "α-cristobalite SiO₂(101) with 4.9 single silanols per nm², carrying the product of O–H* + AlMe₂Cl → O–AlMeCl* + CH₄. Its Al atom is bonded to one O and one OH of the face's own", "molecules": ["AlMe₂Cl, chlorodimethylaluminium (DMAC)", "OH, hydroxyl radical"], "series": [{"series": "on several surfaces: first AlMe₂Cl monomer binds at X–H and loses Me as CH₄; and in this step the radical OH replaces the grafted group's Cl, which leaves as a radical", "what_changes": "the surface", "here": "α-cristobalite SiO₂(101) with 4.9 single silanols per nm²"}, {"series": "on α-cristobalite SiO₂(101) with 4.9 single silanols per nm²: first AlMe₂Cl monomer binds at O–H and loses Me as CH₄; and in this step the radical OH replaces the grafted group's L, which leaves as a radical", "what_changes": "which ligand L reacts", "here": "Cl"}, {"series": "on α-cristobalite SiO₂(101) with 4.9 single silanols per nm²: first AlMe₂Cl monomer binds at O–H and loses Me as CH₄; and in this step the radical R replaces the grafted group's Cl, which leaves as a radical", "what_changes": "the radical R", "here": "OH"}], "method": {"slab": "The slab was cut from the bulk crystal, with two sheets of tetrahedra. Its lowest layers are held at the bulk's places, and their cut bonds are capped with H. Its top was annealed with the learned potential PET-MAD-S 1.6, and r²SCAN+rVV10 then chose among several forms. The cell has r²SCAN+rVV10's own lattice constants. For this record DFT relaxed all but the 40 held atoms of the slab's 117 (AlSi₃₂CH₁₈O₆₄Cl), in a periodic cell of 12.86 by 12.86 Å at 99° (1.63 nm²) that is 25 Å high.", "dft": "Plane-wave PAW DFT in our DFT code, with a cutoff of 540 eV (around which the plane waves fade out), the Γ point alone, Gaussian smearing of 0.01 eV and a dipole correction. Each gas is one molecule in a box, at the same cutoff. Structures were converged on r²SCAN+rVV10's own forces, to 0.03 eV/Å unless a doubt says otherwise, by our optimiser, in which a learned potential only chooses the next point. Each energy is then a single point with a search for lower electronic states, magnetic ones included. The values in HSE06-D3(BJ), rev-vdW-DF2, RPBE and ωB97M-V are such single points on r²SCAN+rVV10's structures, and not those methods' own minima or saddles. RPBE has no dispersion term, so can put a state that dispersion binds, as it does a large adsorbed molecule, far too high.", "search": "The radical was set down by rule at the most open site, and the path was sought in DFT from there. A wider search, with a learned potential, gave no path that DFT followed without other bonds changing. Another path, or another reaction altogether, may exist.", "zero_point_terms": "They are harmonic, from the vibrations of 11 atoms at and around the reacting bonds, with all the others held. Each is for r²SCAN+rVV10's own states, and needn't suit a method whose value is between others.", "warnings": "The optimiser's points go through the program's interface for dynamics, which can warn of a trajectory's energy whenever the search jumps to an unrelated structure. A real change of electronic state at a given structure shows against its single point, and is then listed as a doubt."}, "known_errors": ["This sort of step hasn't been checked against measurements. Where 17 of our saddles' energies from the gas were set against experiments, mostly for small molecules on silicon and metals, r²SCAN+rVV10 was off by 0.38 eV on average (70% of their mean size), and too low in 16. On the same structures the error was 0.30 eV (55%) in rev-vdW-DF2, 0.28 eV (51%) in RPBE.", "On our structures, mostly of non-metals, VASP's single points repeated 133 of r²SCAN+rVV10's barriers to 0.008 eV on average (1% of their mean size), and 159 reaction energies to 0.012 eV (1%). A finer k-mesh moved such values by under 0.01 eV on average (under 1%), and by 0.17 eV at most.", "Energies are electronic ones, extrapolated to no smearing, with no zero-point, thermal or entropy terms and no spin–orbit coupling. They hold for this slab and coverage, and the slab's size wasn't varied for this case."], "reacting_bonds": {"site_and_mechanism": "at the grafted Al", "bonds_to_form": ["Al112–O118"], "bonds_to_break": ["Al112–Cl117"]}, "outcome": "No barrier was found along this path. DFT followed it downhill to the reacted state. It starts 0.18 eV below the reactants apart, with the gas's nearest atom 3.0 Å from one of the surface's. That took a rough scan of the bonds' lengths out of a shallow minimum, which rose by no more than 0.02 eV. The path's largest rise is from the path's end to the products apart.", "values": [{"quantity": "barrier from the path's start to its end", "definition": "No saddle was found, in r²SCAN+rVV10. The other methods didn't test that.", "eV": {"r²SCAN+rVV10": 0.0}}, {"quantity": "largest rise", "definition": "Each method's own largest rise from one state to a later one, between the reactants and the products, among the states that it calculated. In r²SCAN+rVV10 it's from the path's end to the products apart.", "eV": {"r²SCAN+rVV10": 0.55, "HSE06-D3(BJ)": 0.42, "rev-vdW-DF2": 0.58, "RPBE": 0.19, "ωB97M-V": 0.36}, "agreement": "The slab's 4 methods with dispersion span 0.22 eV, or 40% of r²SCAN+rVV10's value.", "zero_point_term_to_add_eV": {"r²SCAN+rVV10": -0.02}}, {"quantity": "reaction energy", "definition": "The energy of the products apart less that of the reactants apart. It's negative where the step releases energy. The surface after was relaxed from this path's end, and may not be in its lowest form.", "eV": {"r²SCAN+rVV10": -0.51, "HSE06-D3(BJ)": -0.48, "rev-vdW-DF2": -0.68, "RPBE": -0.58, "ωB97M-V": -0.57}, "agreement": "The slab's 4 methods with dispersion agree on the sign, and span 0.20 eV, or 39% of r²SCAN+rVV10's value. RPBE, without dispersion, has the same sign as r²SCAN+rVV10.", "zero_point_term_to_add_eV": {"r²SCAN+rVV10": 0.11}}, {"quantity": "reaction energy before anything leaves", "definition": "The energy of the path's end less that of the reactants apart.", "eV": {"r²SCAN+rVV10": -1.05, "HSE06-D3(BJ)": -0.9, "rev-vdW-DF2": -1.26, "RPBE": -0.77, "ωB97M-V": -0.93}, "agreement": "The slab's 4 methods with dispersion agree on the sign, and span 0.36 eV, or 34% of r²SCAN+rVV10's value. RPBE, without dispersion, has the same sign as r²SCAN+rVV10.", "zero_point_term_to_add_eV": {"r²SCAN+rVV10": 0.13}}, {"quantity": "desorption energy of what leaves", "definition": "The energy of the products apart less that of the path's end. It includes the surface's relaxation afterwards, and no barrier to it was searched for.", "eV": {"r²SCAN+rVV10": 0.55, "HSE06-D3(BJ)": 0.42, "rev-vdW-DF2": 0.58, "RPBE": 0.19, "ωB97M-V": 0.36}, "agreement": "The slab's 4 methods with dispersion agree on the sign, and span 0.22 eV, or 40% of r²SCAN+rVV10's value. RPBE, without dispersion, has the same sign as r²SCAN+rVV10.", "zero_point_term_to_add_eV": {"r²SCAN+rVV10": -0.02}}], "notes": ["A separate search over sites and conformers found no product of this equation alone that lies more than 0.05 eV below this path's."], "states": {"about": "All of these are r²SCAN+rVV10's, unless a key names another method. An atom's number is its place in the cell, and a bonded neighbour is any atom within about 1.3 times the sum of the covalent radii, which at a saddle can be a mere contact. Energies count from the surface before the step, with any arriving gas far away. Stiff vibrations are the harmonic ones above 1300 cm⁻¹, of the atoms around the reacting bonds alone. Atoms' moments are Hirshfeld's. A slab's gap and edges are those of the whole thin slab at its k-points, surface states and underside included, so they aren't the material's own. Where a molecule has no bound empty level, its LUMO is a state of its box. The dipole is the whole cell's, and is positive where its positive end is on top.", "in_order": [{"state": "the surface before the step", "is": "a minimum", "lengths_Å": {"Al112–Cl117": 2.16}, "stiff_vibrations_per_cm": [1447, 1450, 3017, 3090, 3092, 3548], "bonded_neighbours_Å": {"Al112": "O98 1.73, O105 1.96, C113 1.93, Cl117 2.16", "Cl117": "Al112 2.16"}, "bader_charges_e": {"Al112": 2.5, "Cl117": -0.82}, "gap_eV": {"r²SCAN+rVV10": 5.53, "HSE06-D3(BJ)": 6.41}, "band_edges_from_the_vacuum_eV": {"r²SCAN+rVV10": {"highest_filled": -7.33, "lowest_empty": -1.79}, "HSE06-D3(BJ)": {"highest_filled": -7.99, "lowest_empty": -1.58}}, "dipole_e_Å": -0.28}, {"state": "the arriving gas", "is": "a molecule of HO", "stiff_vibrations_per_cm": [3717], "bonded_neighbours_Å": {"O118": "H119 0.97"}, "bader_charges_e": {"O118": -0.56}, "moments_muB": {"molecule": 1.0, "O118": 0.96}, "homo_lumo_gap_eV": {"r²SCAN+rVV10": 2.34, "HSE06-D3(BJ)": 4.1}}, {"state": "the path's start", "is": "no minimum, but the point from which DFT's free relaxation began, as a rule placed it", "energy_eV": -0.18, "lengths_Å": {"Al112–O118": 2.97, "Al112–Cl117": 2.16}}, {"state": "the path's end", "is": "a minimum", "energy_eV": -1.05, "lengths_Å": {"Al112–O118": 1.78, "Al112–Cl117": 3.6}, "stiff_vibrations_per_cm": [1448, 1452, 3016, 3081, 3091, 3621, 3843], "bonded_neighbours_Å": {"Al112": "O98 1.72, O118 1.78, O105 1.94, C113 1.94", "Cl117": "none", "O118": "H119 0.96, Al112 1.78"}, "bader_charges_e": {"Al112": 2.53, "Cl117": -0.21, "O118": -1.26}, "moments_muB": {"cell": 1.0, "Cl117": 0.72, "O118": 0.24}, "gap_eV": {"r²SCAN+rVV10": 1.69, "HSE06-D3(BJ)": 2.81}, "dipole_e_Å": 0.04}, {"state": "the surface after the step", "is": "a minimum", "lengths_Å": {"Al112–O118": 1.74}, "stiff_vibrations_per_cm": [1450, 1455, 3009, 3077, 3086, 3640, 3910], "bonded_neighbours_Å": {"Al112": "O98 1.73, O118 1.74, O105 1.98, C113 1.94", "O118": "H119 0.96, Al112 1.74"}, "bader_charges_e": {"Al112": 2.53, "O118": -1.42}, "gap_eV": {"r²SCAN+rVV10": 5.54, "HSE06-D3(BJ)": 6.42}, "band_edges_from_the_vacuum_eV": {"r²SCAN+rVV10": {"highest_filled": -6.99, "lowest_empty": -1.46}, "HSE06-D3(BJ)": {"highest_filled": -7.7, "lowest_empty": -1.28}}, "dipole_e_Å": 0.07}, {"state": "the leaving gas", "is": "an atom of Cl", "bonded_neighbours_Å": {"Cl117": "none"}, "bader_charges_e": {"Cl117": 0.0}, "moments_muB": {"molecule": 1.0, "Cl117": 1.0}}]}, "structures": {"about": "Positions in Å of the reacting groups and the atoms that hold them, with the vacuum along +z. The slab is periodic in its plane, so two bonded atoms may be printed a cell apart. The minima and saddles are r²SCAN+rVV10's.", "the path's start": "O98 1.58 11.29 13.79; O105 4.52 11.49 14.12; Al112 2.73 11.27 15.07; C113 3.13 9.67 16.08; Cl117 2.60 13.13 16.17; O118 0.15 11.52 16.52; H119 0.00 11.57 17.48", "the path's end": "O98 1.62 11.26 13.82; O105 4.56 11.47 14.10; Al112 2.84 11.49 15.01; C113 3.12 10.17 16.39; Cl117 4.53 14.67 15.21; O118 2.62 13.18 15.54; H119 2.80 13.40 16.46"}, "run_times": ["search for the lowest product with the learned potential PET-MAD and D3(BJ), 2 runs (119 to 122 atoms): 386 to 729 s each on 16 vCPUs (AMD EPYC).", "first guesses at the step's saddles with the learned potential PET-MAD and D3(BJ) (122 atoms): 319 s on 16 vCPUs (Intel Xeon).", "relaxations with a learned potential, and not DFT (117 atoms): 44 s on one shared H100.", "checks of the proposed structures with the learned potential PET-MAD and D3(BJ) (122 atoms): 39 s on 8 vCPUs (Intel Xeon).", "r²SCAN+rVV10 relaxation in our DFT code, with the learned potential PET-MAD choosing the steps, 11 runs (112 to 119 atoms): 32 to 1,462 s each on 16 vCPUs (AMD EPYC, Intel Xeon).", "r²SCAN+rVV10 single point in our DFT code, with a search for lower electronic states, 13 runs (112 to 119 atoms): 43 to 661 s each on 16 vCPUs (AMD EPYC, AMD EPYC 9755, Intel Xeon, Intel Xeon 6975P-C).", "r²SCAN+rVV10 relaxation of a molecule in our DFT code, with the learned potential PET-MAD choosing the steps, 3 runs (1 to 10 atoms): 18 to 76 s each on 8 vCPUs (AMD EPYC).", "r²SCAN+rVV10 single point of a molecule in our DFT code, with a search for lower electronic states, 3 runs (1 to 10 atoms): 20 to 132 s each on 8 vCPUs (AMD EPYC).", "search for the step's paths with the learned potential PET-MAD and D3(BJ) (119 atoms): 3,061 s on 16 vCPUs (AMD EPYC).", "r²SCAN+rVV10 search for saddles and their ends in our DFT code, with the learned potential PET-MAD choosing the steps, 2 runs (119 atoms): 2,555 to 3,873 s each on 16 vCPUs (Intel Xeon).", "rev-vdW-DF2 single point of a molecule in our DFT code, with a search for lower electronic states, 2 runs (1 to 2 atoms): 20 to 61 s each on 8 vCPUs (AMD EPYC).", "RPBE single point of a molecule in our DFT code, with a search for lower electronic states, 2 runs (1 to 2 atoms): 9 to 25 s each on 8 vCPUs (AMD EPYC).", "HSE06-D3(BJ) single point of a molecule in our DFT code, with a search for lower electronic states, 2 runs (1 to 2 atoms): 11 to 29 s each on 8 vCPUs (AMD EPYC).", "ωB97M-V single point of a molecule in our DFT code, with a search for lower electronic states, 2 runs (1 to 2 atoms): 33 to 355 s each on 8 vCPUs (AMD EPYC, Intel Xeon).", "rev-vdW-DF2 single point in our DFT code, with a search for lower electronic states, 2 runs (117 to 118 atoms): 38 to 109 s each on 16 vCPUs (AMD EPYC, Intel Xeon).", "RPBE single point in our DFT code, with a search for lower electronic states, 2 runs (117 to 118 atoms): 35 s each on 16 vCPUs (AMD EPYC).", "HSE06-D3(BJ) single point in our DFT code, with a search for lower electronic states (117 atoms): 19 s on one H200.", "ωB97M-V single point in our DFT code, with a search for lower electronic states (117 atoms): 27 s on one H200.", "HSE06-D3(BJ) single point in our DFT code, with a search for lower electronic states (118 atoms): 14 s on one H100.", "ωB97M-V single point in our DFT code, with a search for lower electronic states (118 atoms): 29 s on one H100.", "r²SCAN+rVV10 force constants by finite differences in our DFT code, 4 runs (117 to 119 atoms): 661 to 1,392 s each on 16 vCPUs (AMD EPYC, Intel Xeon).", "r²SCAN+rVV10 force constants by finite differences in our DFT code, 2 runs (1 to 2 atoms): 64 to 90 s each on 8 vCPUs (AMD EPYC).", "rev-vdW-DF2 single points on 2 structures in our DFT code, with a search for lower electronic states (119 atoms): 342 s on 16 vCPUs (Intel Xeon).", "RPBE single points on 2 structures in our DFT code, with a search for lower electronic states (119 atoms): 170 s on 16 vCPUs (Intel Xeon).", "HSE06-D3(BJ) single points on 2 structures in our DFT code, with a search for lower electronic states (119 atoms): 33 s on one H100.", "ωB97M-V single points on 2 structures in our DFT code, with a search for lower electronic states (119 atoms): 64 s on one H100."]}